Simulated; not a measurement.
{"formula": "Pr4O4Se3", "space_group": "Amm2", "property": "dielectric response", "method": {"name": "r²SCAN perturbation theory, at 0 K", "program": "our DFT code", "known_error": "In our tests against measurements, in r²SCAN, electronic permittivities of main-group and closed-shell compounds were typically 4% too high (65 crystals), and static ones from 20 to 40 were 16% off (20, mostly measured at room temperature); in oxides with 4f in the core, three electronic ones were within 7% and four static ones under 30 were 1 to 22% off."}, "notes": ["The indices and the reflectance, at normal incidence, hold well below the gap and above the vibrations, and the polarisability is by Clausius and Mossotti's relation. A single permittivity is a mean over directions, and the single index and the reflectance follow from the mean electronic permittivity. The principal indices are listed lowest first, and the birefringence is their spread.", "Tensors have x along a and y in the plane of a and b, and a Born tensor is that of the atom at its site's listed position, with a row for each direction of the field. An element's sites are numbered in the structure's order.", "The listed frequencies are harmonic, at Γ and transverse, with each degenerate set given once. Stability away from Γ wasn't calculated.", "The static permittivity is for a cell that keeps its shape, so it leaves out any part from a piezoelectric strain.", "The remaining notes are on the crystal's structure and ground state.", "Pr is calculated as trivalent, with its 4f electrons held in the core, so their moment and levels are left out. Its PAW file is pslibrary's, regenerated with an added f projector that was set by agreement with VASP.", "Pr's filled 4f level can really lie above the anions' bands, and narrow the gap greatly.", "The gap in r²SCAN is typically 20 to 30% too narrow, by our tests."], "values": {"static_permittivity": 20.6, "electronic_permittivity": 7.17, "ionic_permittivity": 13.5, "refractive_index": 2.68, "principal_refractive_indices": [2.218, 2.338, 3.335], "birefringence": 1.117, "reflectance_below_the_gap": 0.208, "electronic_polarisability_Å3_per_formula_unit": 36.5, "static_permittivity_tensor": [[33.1, 0, 0], [0, 17.2, 0], [0, 0, 11.6]], "electronic_permittivity_tensor": [[11.1, 0, 0], [0, 5.47, 0], [0, 0, 4.92]], "born_charges_e": [{"site": "Pr1", "mean": 4.28, "tensor": [[4.28, 0, 0], [0, 4.61, 0], [0, 0, 3.94]]}, {"site": "Pr2", "mean": 3.88, "tensor": [[3.32, 0, 0], [0, 4.45, 0], [0, 0, 3.86]]}, {"site": "Pr3", "mean": 4.14, "tensor": [[4.18, 0, -0.09], [0, 4.49, 0], [-0.29, 0, 3.75]]}, {"site": "O1", "mean": -2.86, "tensor": [[-2.74, 0, 0], [0, -3.21, 0], [0, 0, -2.64]]}, {"site": "O2", "mean": -2.84, "tensor": [[-3.1, 0, 0], [0, -2.88, 0], [0, 0, -2.52]]}, {"site": "O3", "mean": -2.84, "tensor": [[-3.03, 0, 0.33], [0, -2.94, 0], [0.26, 0, -2.56]]}, {"site": "Se1", "mean": -3.34, "tensor": [[-5.55, 0, 0], [0, -2.49, 0], [0, 0, -1.97]]}, {"site": "Se2", "mean": -0.86, "tensor": [[0.75, 0, 0.8], [0, -1.79, 0], [-0.08, 0, -1.53]]}], "infrared_active_frequencies_cm-1": [47, 73, 91, 93, 100, 115, 119, 126, 129, 132, 136, 148, 188, 190, 195, 212, 319, 329, 331, 346, 350, 394, 431, 450, 467, 469, 499], "permittivity_that_each_adds": [3.65, 0.16, 0.01, 0.08, 1.74, 1.69, 0.32, 0.73, 0.0, 0.05, 0.72, 0.09, 0.0, 0.04, 0.0, 0.02, 1.1, 0.03, 1.56, 0.62, 0.04, 0.09, 0.67, 0.01, 0.03, 0.01, 0.0], "other_optical_frequencies_cm-1": [98, 136, 388], "highest_polar_longitudinal_frequency_cm-1": 519}, "structure": {"cell": {"a": 8.551, "b": 4.058, "c": 13.087}, "sites": [["Pr", "2a", 0, 0, 0], ["Pr", "2b", 0.5, 0, 0.0171], ["Pr", "4c", 0.2366, 0, 0.6838], ["O", "2a", 0, 0, 0.5878], ["O", "2b", 0.5, 0, 0.6154], ["O", "4c", 0.2438, 0, 0.0878], ["Se", "2a", 0, 0, 0.3116], ["Se", "4c", 0.3549, 0, 0.3556]], "relaxed_in": "r²SCAN", "starting_structure": "a measured one from the Crystallography Open Database"}, "ground_state": {"method": "r²SCAN", "program": "our DFT code", "energy_above_hull_meV_per_atom": 0, "magnetic_order_without_4f_moments": "none"}, "notes_on_the_results": {"notes": ["Of the 13.5 that the ions add to the mean permittivity, 3.65 comes from the vibration at 47 cm⁻¹ (kinetic energy 70% Se and 26% Pr), 1.74 from that at 100 cm⁻¹ (60% Se and 38% Pr) and 1.69 from that at 115 cm⁻¹ (83% Se and 17% Pr). The polar vibrations' mean frequency, weighted by what each adds and taken over inverse squares, is 80 cm⁻¹.", "The lowest optical vibration's kinetic energy is 70% Se and 26% Pr, and the highest one's 97% O."]}, "run_times": {"this_property": ["Our DFT code, r²SCAN DFPT Γ-point phonons, permittivity and Born charges with their ground state (11 atoms, 80 k-points, 2,080-point k-mesh for the field's response in a reduced basis, 7,056-point k-mesh for the sum of the electric susceptibility): 14 min on 16 vCPUs (AMD EPYC)."]}}